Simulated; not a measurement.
{"formula": "NaCdPSe4", "space_group": "I-4", "property": "relaxed structure and formation energy", "method": {"name": "r²SCAN+rVV10", "program": "dft"}, "notes": ["A learned potential took the relaxation's first steps, and DFT finished it. No distortion of lower symmetry was looked for, except any that an order of spins or orbitals brings, so the crystal may be unstable against one.", "The hull is built from a list of measured and predicted phases of these elements, in the same method. Most of those were relaxed by a learned potential and then loosely by DFT, which in a few left the potential's cell as it was.", "Our list of phases has no other structure of this formula, so none was compared.", "The gap in r²SCAN+rVV10 is typically 20 to 30% too narrow, by our tests."], "values": {"formation_energy_eV_per_atom": -0.532, "energy_above_hull_meV_per_atom": 81, "cohesive_energy_eV_per_atom": 2.93, "band_gap_eV": 2.28, "gap_is_direct": false, "least_direct_gap_eV": 2.53, "density_g_per_cm3": 3.85, "volume_Å3_per_atom": 29.71, "magnetic_order": "none", "dimensions_of_bonding": 3, "is_polar": false, "nearest_neighbours_Å": {"P–Se": 2.21, "Cd–Se": 2.64, "Na–Se": 2.82}, "neighbours": {"Na": "4 Se at 2.82 Å [NaSe₄ tetrahedron, angles 102 to 125°]", "Cd": "4 Se at 2.64 Å [CdSe₄ tetrahedron, angles 104 to 121°]", "P": "4 Se at 2.21 Å", "Se": "1 P at 2.21 Å, 1 Cd at 2.64 Å and 1 Na at 2.82 Å"}, "lowest_mixture_of_other_formulas": [{"formula": "Na4P2Se6", "space_group": "C2/m", "share_of_atoms": 0.429, "formation_energy_eV_per_atom": -0.842, "structure_is_by_analogy": true}, {"formula": "Cd2P2Se6", "space_group": "R-3", "share_of_atoms": 0.357, "formation_energy_eV_per_atom": -0.413, "structure_is_from": "the Materials Project"}, {"formula": "CdSe", "space_group": "P6_3mc", "share_of_atoms": 0.143, "formation_energy_eV_per_atom": -0.726, "structure_is_from": "the Materials Project"}, {"formula": "Se", "share_of_atoms": 0.071}], "energy_above_that_mixture_meV_per_atom": 81}, "structure": {"cell": {"a": 6.683, "c": 9.314}, "sites": [["Na", "2a", 0, 0, 0], ["Cd", "2b", 0, 0, 0.5], ["P", "2c", 0, 0.5, 0.25], ["Se", "8g", 0.1968, 0.2817, 0.3598]], "relaxed_in": "r²SCAN+rVV10", "before_relaxation": {"source": "a calculated one from the Alexandria database", "space_group": "I-4", "cell": {"a": 6.734, "c": 9.782}, "sites": [["Na", "2a", 0, 0, 0], ["Cd", "2b", 0, 0, 0.5], ["P", "2c", 0, 0.5, 0.25], ["Se", "8g", 0.1944, 0.2813, 0.3581]]}}, "notes_on_the_results": {"notes": ["Through its 4 Se, Na shares corners with 4 Cd and 4 P. Through its 4 Se, Cd shares corners with 4 Na and 4 P. Through its 4 Se, P shares corners with 4 Na and 4 Cd.", "The formation energy is relative to bcc Na, hcp Cd, black P (measured enthalpies usually start from red P or else from white P, which lies higher) and trigonal Se.", "No moments survive from a start with parallel spins.", "The band gap is indirect, from the zone-boundary point k = (0.5, 0.5, 0) to the zone-boundary point k = (0, 0, 1). The least direct gap lies at the zone-boundary point k = (0, 0, 1). Here k is in the reciprocal axes of the conventional cell."], "on_the_method": {"known_error": "On compounds with a large volume per atom in our tests, it missed measured formation enthalpies by 0.06 eV per atom and volumes by 1.7% on average. Its competing phases and elements may have used any of our builds. Put on one zero, their energies agreed within 0.13 meV per atom in nine of ten, but about one magnetic run in fifty ended in another state."}}, "run_times": {"relaxation_and_ground_state": ["The learned potential PET-MAD, first guess at the structure, which DFT may not use (7 atoms): 13 s on 4 vCPUs (Intel Xeon).", "r²SCAN+rVV10 single point, 2 runs (7 atoms): 15 s (4×4×4 k-mesh, spin-polarised) and 17 s (192 k-points) on 4 vCPUs (Intel Xeon).", "r²SCAN+rVV10 relaxation (7 atoms, 4×4×4 k-mesh, 5 steps): 30 s on 4 vCPUs (Intel Xeon).", "r²SCAN+rVV10 single point with band energies, 2 runs (7 atoms, 4×4×4 k-mesh): 13 s (bands at 8 k-points) and 21 s (bands at 54 k-points) on 4 vCPUs (Intel Xeon).", "Together these used 7.3 vCPU-minutes."]}}